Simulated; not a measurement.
{"formula": "MoNiP2", "space_group": "P6_3/mmc", "property": "Seebeck coefficient against doping and temperature", "of": {"carriers": "holes"}, "method": {"name": "Boltzmann equation at a constant relaxation time, on HSE06's bands with spin–orbit coupling, as our own script fitted them to its levels and r²SCAN's", "program": "The DFT code and BoltzTraP2 26.3.1", "known_error": "In our tests on five undoped semimetals at 300 K, it had the wrong sign in two, and missed the measured coefficients by 8 to 79 μV/K, while it gave another, Fe₂VAl, a false gap of about 1 eV. In later tests with the DFT code on ScAs and WSi₂, whose bands overlap by over 1 eV, it had the right signs, and missed their small coefficients by up to 7 μV/K. Our only test on a doped crystal whose bands overlap by over 0.1 eV in r²SCAN was Cu₃SbSe₄, which is really a semiconductor, and there it missed measured coefficients by up to 370 μV/K. Our checks add no k-points between the lines that a note describes, so a value can occasionally be off by several times what they show, above all where many bands cross near an edge, as in a supercell."}, "notes": ["Each mass is that of one parabolic band with as many holes and the same conductivity or Seebeck coefficient. Those are of the holes alone, and count the undoped crystal's own among them.", "The values without an axis are for grains of all orientations side by side.", "While one sign of carrier conducts, the coefficient depends on how the relaxation time changes with energy, and not on its length. The second set of values has scattering in proportion to the density of states, which in doped crystals missed measurements by more, nearly always falling short, and sometimes had the wrong sign. Among undoped semimetals it had the measured sign in CoSi, NbP, NbAs, TaAs and ScAs, but on r²SCAN's bands not in Fe₂VAl.", "Doping only moves the Fermi level in the static crystal's bands, which is crude at 10²¹ per cm³. Phonon drag and polarons are left out, and whether the crystal can be so doped or so heated isn't calculated."], "caution": "Some of these results are doubtful; see the notes after them.", "structure": {"cell": {"a": 3.331, "c": 11.133}, "sites": [["Mo", "2b", 0, 0, 0.25], ["Ni", "2a", 0, 0, 0], ["P", "4f", "1/3", "2/3", 0.112]], "relaxed_in": "r²SCAN", "starting_structure": "a calculated one from the Materials Project"}, "values": {"net_doping_per_cm3": [1e+18, 1e+19, 1e+20, 1e+21], "seebeck_coefficient_microvolt_per_K": {"300 K": [1, 1, 1, 1], "600 K": [-1, -1, -1, 2], "900 K": [-3, -3, -2, 4]}, "seebeck_coefficient_with_scattering_by_density_of_states_microvolt_per_K": {"300 K": [9, 9, 9, 9], "600 K": [13, 13, 13, 13], "900 K": [17, 17, 17, 18]}, "seebeck_coefficient_by_axis_microvolt_per_K": {"a": {"300 K": [-4, -4, -4, -4], "600 K": [-12, -12, -11, -8], "900 K": [-18, -18, -18, -11]}, "c": {"300 K": [9, 9, 9, 8], "600 K": [16, 16, 16, 16], "900 K": [24, 24, 24, 26]}}, "conductivity_over_relaxation_time_1e18_per_ohm_m_s": {"300 K": [230, 230, 230, 230], "600 K": [230, 230, 230, 230], "900 K": [230, 230, 230, 230]}, "conductivity_over_relaxation_time_by_axis_1e18_per_ohm_m_s": {"a": {"300 K": [210, 210, 210, 200], "600 K": [210, 210, 210, 200], "900 K": [220, 220, 220, 210]}, "c": {"300 K": [260, 260, 260, 280], "600 K": [260, 260, 260, 280], "900 K": [260, 260, 260, 280]}}, "undoped_seebeck_coefficient_microvolt_per_K": {"300 K": 1, "600 K": -1, "900 K": -3}, "undoped_seebeck_coefficient_with_scattering_by_density_of_states_microvolt_per_K": {"300 K": 9, "600 K": 13, "900 K": 17}, "undoped_seebeck_coefficient_by_axis_microvolt_per_K": {"a": {"300 K": -4, "600 K": -12, "900 K": -18}, "c": {"300 K": 9, "600 K": 16, "900 K": 24}}, "undoped_conductivity_over_relaxation_time_1e18_per_ohm_m_s": {"300 K": 230, "600 K": 230, "900 K": 230}, "undoped_conductivity_over_relaxation_time_by_axis_1e18_per_ohm_m_s": {"a": {"300 K": 210, "600 K": 210, "900 K": 220}, "c": {"300 K": 260, "600 K": 260, "900 K": 260}}, "undoped_carriers_of_each_sign_per_cm3": {"300 K": 1.5e+21, "600 K": 1.6e+21, "900 K": 1.7e+21}, "fermi_level_below_the_valence_band_top_eV": {"300 K": [0.58, 0.59, 0.59, 0.66], "600 K": [0.59, 0.59, 0.59, 0.66], "900 K": [0.59, 0.59, 0.6, 0.66]}, "conductivity_mass_in_electron_masses": {"300 K": [0.37, 0.37, 0.37, 0.38], "600 K": [0.38, 0.38, 0.38, 0.39], "900 K": [0.39, 0.39, 0.39, 0.4]}, "seebeck_mass_in_electron_masses": {"300 K": [1.1, 1.1, 1.1, 1.1], "600 K": [1.1, 1.1, 1.1, 1.1], "900 K": [1.1, 1.1, 1.1, 1.1]}, "highest_power_factor_over_relaxation_time_1e10_W_per_m_K2_s": {"300 K": null, "600 K": null, "900 K": 0.4}, "doping_at_that_power_factor_per_cm3": {"300 K": null, "600 K": null, "900 K": 1e+21}, "seebeck_coefficient_at_that_power_factor_microvolt_per_K": {"300 K": null, "600 K": null, "900 K": 4}, "overlap_of_these_bands_eV": 1.02}, "ground_state": {"method": "r²SCAN", "program": "dft", "energy_above_hull_meV_per_atom": 0, "magnetic_order": "none"}, "notes_on_the_results": {"notes": ["The bands are r²SCAN's, corrected by a fit to HSE06's own levels at 78 k-points. Near the edges the fit misses a point that is left out of it by about 20 meV, on average.", "The bands have an overlap of 1.02 eV. A narrow gap or an overlap can change much with the method, and these results with it. HSE06 was made self-consistent on a thin k-mesh, which can widen a narrow gap by about 0.05 eV.", "Within 0.3 eV of their top, the valence bands have maxima at Γ (one valley) and at a point near k = (0.42, 0.14, 0) (6 valleys, 0.26 eV lower). Here k is in the reciprocal axes of the conventional cell. Valleys with a barrier of under 15 meV between them count as one. Where two bands cross, the interpolation can make the crossing look like a valley.", "The sums count the calculated bands' states within 1.2 eV of the band edges, with BoltzTraP2's limit on the Fermi function's argument (fd._FD_XMAX) set to 60. For the second set, our script finds the mean squared velocity at each energy in bins of 0.005 meV, on up to eight randomly shifted k-meshes.", "BoltzTraP2 interpolated the bands from 3,255 k-points that symmetry leaves distinct, and misses further points in and around the overlap by about 1 meV. The crystal's lattice planes lie up to 11.1 Å apart, so each k-point near a band edge was put on a line of 16 across the zone, at right angles to those planes. As a check, the sums were repeated with lines of half as many, and with a Fourier series that is smoother from one line to the next, and on a coarser mesh of the interpolated bands, each time with other random shifts. That changes the given tables of Seebeck coefficients and conductivities by 2% or less, with a coefficient's size taken as at least 86 μV/K and at most 500. Any that it changes by over 5%, or doesn't give, is null, as is an axis's coefficient wherever its conductivity is. So is any mass or power factor that rests on one, or itself changes by over 10%, or whose best doping isn't settled.", "If the real crystal has a gap, even HSE06 may leave it too narrow or closed, since the structure was relaxed without one, which can move the bonds that set it.", "The undoped crystal's own electrons and holes change the coefficient by 10 μV/K or more up to 10²¹ per cm³ at 300 K, up to 10²¹ at 600 K and up to 10²¹ at 900 K, and the second set's often at heavier doping and lower temperature too. Those values, of which some even have their sign reversed, hang on the overlap, and on giving electrons and holes the same relaxation time.", "The undoped values hang on the overlap, and the coefficient above all on the assumption that electrons and holes have the same relaxation time. At 600 and 900 K the two sets disagree even in its sign, so the bands alone don't settle it.", "The highest power factor is sought among the dopings of 10¹⁷ to 10²¹ per cm³ that give the coefficient the carriers' own sign, and leave the Fermi level within 0.5 eV of the overlap. At 900 K it is still rising at one of those limits. At 900 K its coefficient is under 100 μV/K in size, so the carriers' own conduction of heat would leave a poor thermoelectric."]}, "run_times": {"this_property": ["r²SCAN+SOC single point with band energies, 27 runs (8 atoms, 588 k-points): from 9 s (bands at 10 k-points) to 60 s (bands at 156 k-points) on 16 vCPUs, summing to 15 min.", "Gaussian-process model of a hybrid's correction to the bands, 5 runs: 1 to 3 s each on 4 vCPUs (AMD EPYC), summing to 10 s.", "HSE06+SOC single point with band energies, 4 runs (8 atoms, 50 k-points, light settings): from 4.8 min (bands at 16 k-points) to 6.5 min (bands at 20 k-points) on 16 vCPUs (AMD EPYC), summing to 22 min.", "BoltzTraP2, band interpolation and Boltzmann transport, 3 runs (8 atoms, 8 bands): from 6.1 min (2,715 irreducible k-points) to 7.6 min (3,255 irreducible k-points) on 16 vCPUs, summing to 20 min.", "BoltzTraP2, band interpolation and Boltzmann transport (8 atoms, 8 bands, 3,255 irreducible k-points): 3.0 min on 4 vCPUs (AMD EPYC).", "BoltzTraP2, band interpolation and search for valleys (8 atoms, 8 bands, 764 irreducible k-points): 70 s on 4 vCPUs (Intel Xeon).", "Together these used 15 vCPU-hours."]}}